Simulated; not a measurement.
{"formula": "SrIrSn3", "space_group": "I4mm", "property": "electric field gradients and quadrupole couplings", "method": {"name": "r²SCAN", "program": "dft", "known_error": "In our tests on 74 crystals, 83 quadrupole couplings of various elements lay typically 10% from the measured ones, and within 25% four times in five, though small ones can be far off."}, "notes": ["Spin–orbit coupling is left out, which can move the gradients at and beside Ir and Sn. In our tests it moved some heavy elements' by next to nothing, and Bi's in Bi₂Se₃ by over half."], "caution": "Some of these results are doubtful; see the notes after them.", "structure": {"cell": {"a": 4.827, "c": 11.069}, "sites": [["Sr", "2a", 0, 0, 0], ["Ir", "2a", 0, 0, 0.3461], ["Sn", "2a", 0, 0, 0.5761], ["Sn", "4b", 0, 0.5, 0.2499]], "relaxed_in": "r²SCAN", "starting_structure": "a calculated one from the Open Quantum Materials Database"}, "values": {"sites": null}, "ground_state": {"method": "r²SCAN", "program": "dft", "energy_above_hull_meV_per_atom": 8, "magnetic_order": "none"}, "notes_on_the_results": {"notes": ["The gradients are for atoms at rest. Vzz is the tensor's principal value of largest size, in 10²¹ V/m², and η its asymmetry. C_Q is the size of eQVzz/h, for ¹⁹¹Ir, which has spin 3/2 and Q = +816 mb (Stone, IAEA, INDC(NDS)-0833, 2021). A site's number counts its element's sites in the structure's order. None is given as a value, since a gradient at Ir didn't settle.", "The gradient at Ir didn't settle, since its Vzz of about +0.26 changes by 0.13 on a coarser mesh of k-points.", "Vzz at other sites: Sr +1.16, Sn1 −18.1, Sn2 +28.3.", "At another element's site that isn't called unsure, a coarser mesh of k-points may change the gradient by up to a quarter, or by 0.04 × 10²¹ V/m² where it is small."]}, "run_times": {"this_property": ["r²SCAN single point with electric field gradients, 2 runs (5 atoms, 800 eV cutoff): 84 s (1,600 k-points) and 2.5 min (3,200 k-points) on 4 vCPUs (AMD EPYC)."]}}